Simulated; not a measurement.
{"formula": "Ta8Al", "space_group": "I4/mmm", "property": "relaxed structure and formation energy", "method": {"name": "r²SCAN", "program": "dft", "known_error": "On alloys and other crystals with few anions or none in our tests, it missed measured formation enthalpies by 0.05 eV per atom and volumes by 1.5% on average. Its competing phases and elements may have used any of our builds. Put on one zero, their energies agreed within 0.13 meV per atom in nine of ten, but about one magnetic run in fifty ended in another state."}, "notes": ["A learned potential took the relaxation's first steps, and DFT finished it. No distortion of lower symmetry was looked for, except any that an order of spins or orbitals brings, so the crystal may be unstable against one.", "The values with spin–orbit coupling rest on a further run, with no atom moved. All the others leave it out.", "The hull is built from a list of measured and predicted phases of these elements, in the same method. Most of those were relaxed by a learned potential and then loosely by DFT, which in a few left the potential's cell as it was.", "In our tests the cohesive energies of 22 transition metals missed by 0.4 eV per atom on average, and a compound carries its elements' errors in proportion.", "The states at the Fermi level are averaged over about 0.1 eV.", "A label such as Ta1 counts that element's sites, in the structure's order.", "The formation energy is relative to bcc Ta and fcc Al.", "Our list of phases has no other structure of this formula, so none was compared."], "structure": {"cell": {"a": 9.693, "c": 3.415}, "sites": [["Ta", "8h", 0.3343, 0.3343, 0], ["Ta", "8i", 0.331, 0, 0], ["Al", "2a", 0, 0, 0]], "relaxed_in": "r²SCAN", "before_relaxation": {"source": "a calculated one from the Alexandria database", "space_group": "I4/mmm", "cell": {"a": 9.749, "c": 3.42}, "sites": [["Ta", "8h", 0.3338, 0.3338, 0], ["Ta", "8i", 0.331, 0, 0], ["Al", "2a", 0, 0, 0]]}}, "values": {"formation_energy_eV_per_atom": -0.054, "energy_above_hull_meV_per_atom": 57, "cohesive_energy_eV_per_atom": 7.53, "band_gap_eV": 0.0, "states_at_fermi_level_per_eV_per_atom": 0.98, "unenhanced_sommerfeld_coefficient_mJ_per_K2_per_mol_of_atoms": 2.32, "density_g_per_cm3": 15.26, "volume_Å3_per_atom": 17.83, "magnetic_order": "none", "formation_energy_with_spin_orbit_eV_per_atom": -0.058, "band_gap_with_spin_orbit_eV": 0.0, "states_at_fermi_level_with_spin_orbit_per_eV_per_atom": 1.03, "dimensions_of_bonding": 3, "is_polar": false, "nearest_neighbours_Å": {"Ta–Al": 2.84, "Ta–Ta": 2.84}, "neighbours": {"Ta1": "12 Ta at 2.84 to 3.42 Å and 2 Al at 2.84 Å", "Ta2": "13 Ta (8 at 2.84 to 2.88 and 5 at 3.24 to 3.42 Å) and 1 Al at 3.21 Å", "Al": "12 Ta (8 at 2.84 and 4 at 3.21 Å)"}, "shortest_distances_of_other_pairs_Å": {"Al–Al": 3.42}, "lowest_mixture_of_other_formulas": [{"formula": "Ta7Al", "space_group": "F4_132", "share_of_atoms": 0.889, "formation_energy_eV_per_atom": -0.124, "structure_is_from": "our own calculations"}, {"formula": "Ta", "space_group": "P-42_1m", "share_of_atoms": 0.111, "formation_energy_eV_per_atom": -0.01, "lies_below_the_elements_reference": true, "structure_is_from": "the Materials Project"}], "energy_above_that_mixture_meV_per_atom": 57}, "notes_on_the_results": {"notes": ["The relaxed crystal is itself among the listed phases, one from Alexandria.", "No lower state came from starting with parallel or opposed spins."]}, "run_times": {"relaxation_and_ground_state": ["The learned potential PET-MAD, first guess at the structure, which DFT may not use (9 atoms): 11 s on 4 vCPUs (AMD EPYC).", "r²SCAN single point, 10 runs: from 4 s (9 atoms, 192 k-points, light settings) to 33 s (9 atoms, 192 k-points, spin-polarised, light settings) on 4 vCPUs, summing to 2.8 min.", "r²SCAN single point, 2 runs (spin-polarised, light settings): 8 s (18 atoms, 96 k-points) and 14 s (9 atoms, 192 k-points) on 16 vCPUs (AMD EPYC).", "r²SCAN relaxation (9 atoms, 375 k-points, 5 steps): 8 s on 16 vCPUs (AMD EPYC).", "r²SCAN single point with band energies (9 atoms, 375 k-points, bands at 134 k-points): 13 s on 4 vCPUs (AMD EPYC 9R45).", "r²SCAN single point with density of states (9 atoms, 135 k-points, 1,080-point k-mesh for the density of states): 12 s on 4 vCPUs (Intel Xeon 6975P-C).", "r²SCAN+SOC single point with density of states (9 atoms, 135 k-points, 1,080-point k-mesh for the density of states): 18 s on 16 vCPUs (AMD EPYC).", "Together these used 26 vCPU-minutes."]}}